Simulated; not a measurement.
{"formula": "SrCoNi2", "space_group": "R-3m", "property": "Bader charges", "method": {"name": "r²SCAN, with Bader's analysis of the density", "program": "our DFT code", "known_error": "In our tests on over 100 crystals, our DFT code's and VASP's mean charges of an element differed by 0.01 e in the median, and by about 0.3 e at most, in perchlorates, where our DFT code's match a calculation with all the electrons."}, "notes": ["A Bader charge is not an oxidation state: in a salt it's usually smaller, and in an alloy it also counts how the atoms share the space.", "Our own script averages the atoms' charges, and gives any maximum of the density on a bond between two like atoms of a non-metal or metalloid to those atoms.", "Electrons between the atoms, as in an electride, count as an atom's unless the density has a maximum there.", "The remaining notes are on the crystal's structure and ground state.", "r²SCAN puts the magnetic metals Cr, Fe and Co too low in energy beside many of their compounds, so one that has been made can seem unstable, most of all where that element is among its competing phases.", "r²SCAN can give a metal moments that are too large, or that the real one lacks, and can choose the wrong order."], "caution": "The crystal's structure or ground state is in some doubt; see the notes after the results.", "values": {"mean_charges_e": {"Sr": 1.34, "Co": -0.21, "Ni": -0.56}, "mean_basin_volumes_Å3": {"Sr": 20.4, "Co": 18.1, "Ni": 17.9}}, "structure": {"cell": {"a": 4.05, "c": 15.686}, "sites": [["Sr", "3a", 0, 0, 0], ["Co", "3b", 0, 0, 0.5], ["Ni", "6c", 0, 0, 0.1862]], "relaxed_in": "r²SCAN", "starting_structure": "a calculated one from the Alexandria database"}, "ground_state": {"method": "r²SCAN", "program": "our DFT code", "energy_above_hull_meV_per_atom": 50, "magnetic_order": "antiferromagnetic", "kind_of_order_is_decided_in_this_method": false}, "notes_on_the_results": {"notes": ["The remaining notes are on the crystal's structure and ground state.", "The magnetic order is undecided, since the lowest states are too close to rank with confidence."]}, "run_times": {"this_property": ["Our DFT code, r²SCAN single point with Bader charges (8 atoms, 2,000 k-points, spin-polarised): 26 s on 16 vCPUs (AMD EPYC)."]}}